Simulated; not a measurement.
{"formula": "CoTaS4", "space_group": "Pmn2_1", "property": "relaxed structure and formation energy", "method": {"name": "r²SCAN+rVV10", "program": "dft", "known_error": "On layered crystals in our tests, it missed measured formation enthalpies by 0.08 eV per atom and volumes by 1.9% on average. Its competing phases and elements may have used one too. Put on one zero, their energies agreed within 0.13 meV per atom in nine of ten, but about one magnetic run in fifty ended in another state."}, "notes": ["A learned potential took the relaxation's first steps, and DFT finished it. No distortion of lower symmetry was looked for, except any that an order of spins or orbitals brings, so the crystal may be unstable against one.", "The values with spin–orbit coupling rest on a further run, with no atom moved. All the others leave it out.", "The hull is built from a list of measured and predicted phases of these elements, in the same method. Most of those were relaxed by a learned potential and then loosely by DFT, which in a few left the potential's cell as it was.", "In our tests the cohesive energies of 22 transition metals missed by 0.4 eV per atom on average, and a compound carries its elements' errors in proportion.", "A label such as Co1 counts that element's sites, in the structure's order.", "Our list of phases has no other structure of this formula, so none was compared."], "caution": "Some of these results are doubtful; see the notes after them.", "structure": {"cell": {"a": 3.354, "b": 11.272, "c": 11.67}, "sites": [["Co", "2a", 0, 0.03, 0], ["Co", "2a", 0, 0.2285, 0.494], ["Ta", "2a", 0, 0.5557, 0.9906], ["Ta", "2a", 0, 0.7549, 0.503], ["S", "2a", 0, 0.0558, 0.4016], ["S", "2a", 0, 0.181, 0.8676], ["S", "2a", 0, 0.3563, 0.1136], ["S", "2a", 0, 0.3797, 0.6258], ["S", "2a", 0, 0.555, 0.3807], ["S", "2a", 0, 0.7139, 0.8671], ["S", "2a", 0, 0.8574, 0.0923], ["S", "2a", 0, 0.9127, 0.6273]], "relaxed_in": "r²SCAN+rVV10", "before_relaxation": {"source": "a guess, made by putting other elements into another crystal's structure, and relaxing or resizing it with learned potentials", "space_group": "Pmn2_1", "cell": {"a": 3.351, "b": 11.336, "c": 12.843}, "sites": [["Co", "2a", 0, 0.0226, 0], ["Co", "2a", 0, 0.2331, 0.4871], ["Ta", "2a", 0, 0.5499, 0.9804], ["Ta", "2a", 0, 0.7602, 0.5082], ["S", "2a", 0, 0.0586, 0.4087], ["S", "2a", 0, 0.178, 0.8836], ["S", "2a", 0, 0.353, 0.1045], ["S", "2a", 0, 0.3876, 0.6048], ["S", "2a", 0, 0.563, 0.384], ["S", "2a", 0, 0.7102, 0.8713], ["S", "2a", 0, 0.8482, 0.078], ["S", "2a", 0, 0.9214, 0.6164]]}}, "values": {"formation_energy_eV_per_atom": -0.863, "energy_above_hull_meV_per_atom": 0, "cohesive_energy_eV_per_atom": 5.14, "band_gap_eV": 0.2, "gap_is_direct": false, "least_direct_gap_eV": 0.25, "density_g_per_cm3": 5.54, "volume_Å3_per_atom": 18.38, "magnetic_order": "none", "formation_energy_with_spin_orbit_eV_per_atom": -0.861, "band_gap_with_spin_orbit_eV": 0.2, "least_direct_gap_with_spin_orbit_eV": 0.25, "dimensions_of_bonding": 2, "is_polar": true, "nearest_neighbours_Å": {"Co–S": 2.22, "Ta–S": 2.29}, "neighbours": {"Co1 and Co2": "6 S at 2.22 to 2.33 Å and 2 Ta at 2.95 Å [CoS₆ octahedron, angles 83 to 103°]", "Ta1 and Ta2": "6 S at 2.29 to 2.67 Å and 2 Co at 2.95 Å [TaS₆ octahedron, uneven bonds, angles 81 to 100°; more S from 3.59 Å]", "S1 and S7": "3 Co at 2.22 to 2.25 Å", "S2 and S4": "1 Co at 2.30 Å and 2 Ta at 2.41 to 2.42 Å", "S3 and S5": "3 Ta at 2.45 to 2.67 Å", "S6 and S8": "1 Ta at 2.29 to 2.30 Å and 2 Co at 2.33 Å"}, "shortest_distances_of_other_pairs_Å": {"Co–Co": 3.35, "Ta–Ta": 3.35}, "lowest_mixture_of_other_formulas": [{"formula": "CoS2", "space_group": "Pa-3", "share_of_atoms": 0.417, "formation_energy_eV_per_atom": -0.504, "structure_is_from": "the Materials Project"}, {"formula": "CoTa4S8", "space_group": "P6_3/mmc", "share_of_atoms": 0.361, "formation_energy_eV_per_atom": -1.199, "structure_is_by_analogy": true}, {"formula": "TaS3", "space_group": "P2_1/m", "share_of_atoms": 0.222, "formation_energy_eV_per_atom": -0.964, "structure_is_from": "the Materials Project"}], "energy_above_that_mixture_meV_per_atom": -6}, "notes_on_the_results": {"notes": ["With a gap as narrow as this crystal's, r²SCAN+rVV10 can put the wrong valley lowest, as it does in Ge.", "Through its 6 S, each Co shares edges with 4 Co and 2 Ta. Through its 6 S, each Ta shares edges with 2 Co and 4 Ta.", "The strongest bonds, judged by their lengths, form layers, and the shortest contact between those is S–S at 3.49 Å.", "The formation energy is relative to ferromagnetic fcc Co (lower in r²SCAN+rVV10 than its usual form), bcc Ta and orthorhombic S₈.", "No lower state came from starting with parallel or opposed spins.", "The band gap is indirect, from a point near k = (0.03, 0.5, 0) to Γ. At their nearest, the two edges' k-points lie 0.29 Å⁻¹ apart. The least direct gap lies at Γ. Here k is in the reciprocal axes of the conventional cell.", "Spin–orbit coupling changes the gap by at most a third, and on average narrows the direct gaps by under a third of the least one, so the bands are taken not to be inverted by it.", "In r²SCAN+rVV10, a gap as narrow as this crystal's is often half the real one, or less."]}, "run_times": {"relaxation_and_ground_state": ["The learned potential PET-OMat, first guess at the structure, which DFT may not use (24 atoms): 10 s on 4 vCPUs (Intel Xeon).", "r²SCAN+rVV10 single point, 9 runs: from 13 s (24 atoms, 32 k-points, spin-polarised, light settings) to 1.7 min (48 atoms, 45 k-points, spin-polarised, light settings) on 16 vCPUs (AMD EPYC), summing to 4.9 min.", "r²SCAN+rVV10 single point, 2 runs (24 atoms, 32 k-points): 20 s (light settings) and 26 s on 4 vCPUs (AMD EPYC).", "r²SCAN+rVV10 relaxation, 3 runs (24 atoms): from 20 s (108 k-points, 2 steps) to 76 s (60 k-points, 9 steps) on 16 vCPUs (AMD EPYC), summing to 2.0 min.", "r²SCAN+rVV10 single point with band energies, 3 runs (24 atoms, 48 k-points): from 13 s (bands at 9 k-points) to 30 s (bands at 62 k-points) on 16 vCPUs (AMD EPYC), summing to 59 s.", "r²SCAN+rVV10+SOC single point with band energies, 2 runs (24 atoms, 32 k-points): 46 s (bands at 13 k-points) and 65 s (with a search for the band edges over many further k-points) on 16 vCPUs (AMD EPYC).", "Together these used 2.7 vCPU-hours."]}}